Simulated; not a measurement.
{"material": "amorphous Al₀.₉Ta₀.₁O₁.₆ on InP", "family": "amorphous insulators on silicon, germanium and other cubic channels", "design": {"channel": "InP", "host": "Al", "guest": "Ta", "share": 0.1, "nitrogen": 0}, "what": "one periodic stack of amorphous Al₀.₉Ta₀.₁O₁.₆ and InP(001), with two interfaces", "formula": "Al58In48Ta6O114P40", "method": "A stack is periodic, with two abrupt interfaces on InP(001), and has no native oxide, interlayer, hydrogen or fixed charge. Both of the channel's faces end in In. The insulator has just enough extra anions to take the electrons of the faces' cut bonds. The insulator was melted and quenched between the faces by the learned potential PET-MAD, with every mass set to 25 u, under restraints that keep the channel whole, its back bonds free of anions, the anions apart and the film unpolarised. Then r²SCAN relaxed it for up to about eight steps at one k-point, with the channel's inner planes held, and lined up the two sides by the potentials at their atoms. The insulator's edges are medians over 6 cells of the glass alone, which PET-MAD quenched and r²SCAN relaxed. They are from PBE0 with 1/ε∞ of exact exchange, in one snapshot of PET-MAD's zero-point and 300 K vibrations. The channel's edges are HSE06's at r²SCAN's lattice, with the valence edge raised as spin–orbit coupling raises r²SCAN's. The code is our DFT code, but for the channel's lattice and spin–orbit shift and the glass's ε∞, which are VASP's.", "check_against_measurements": {"summary": "This method failed its check, against internal photoemission from one group on 12 channels and photoemission from seven groups on silicon. Between channels, a change in the insulator's conduction edge over the channel's valence edge was 0.68 eV off (root mean square), where 0.5 was allowed and predicting no change gives 0.70. A change of insulator was 0.69 eV off for electrons, against 0.64, and 0.87 for holes, against 0.92. Without silica, both were about twice as far off as predicting no change. Against internal photoemission, the conduction edges of insulators other than silica lay 0.5 eV too low on silicon, on average, and 0.5 eV too high on germanium. Barriers for holes were 0.7 eV too high on average, and Al₂O₃'s and HfO₂'s on silicon 0.9 to 2.3 eV too high. Nine of the alloy channels weren't compared, SiGe among them. The channel's gap, which the barrier for electrons subtracts, is unchecked, as are the density, the permittivity and the bonds.", "properties": {}}, "caveats": ["The potential feels no long-range field, and it sets where the ions near the interface end up, and so the interface's dipole. Melting eight pairs again in r²SCAN moved their mean barriers by up to 0.7 eV, and the standard errors leave that out.", "A stack has a gap if r²SCAN gives it over 0.3 eV at its one k-point. The others are averaged in, and the mean is unsound if they are the majority.", "By our own rule, a cell is partly crystallised if its cations' strongest Bragg peak is over half a perfect crystal's. Glassy ones have 0.15 to 0.4 of it, and some lie between.", "The hybrid's gaps of these glasses can miss those of real films by about 2 eV either way. Silica's is 9.9 eV against a measured 8.9 (Afanas'ev and Stesmans, 2000)."], "against_photoemission": "This very pair wasn't compared. In the check's Al₂O₃ on InP, the insulator's conduction edge over the channel's valence edge is within 0.1 eV of one group's measured value, and the barrier for holes is 1.08 eV above what follows from that group's gap of the insulator. This design may miss by another amount.", "this_stack": {"electron_barrier_ev": 3.038, "hole_barrier_ev": 2.787, "r2scan_gap_at_one_k_point_ev": 1.635}, "mean_of_all_stacks": {"electron_barrier_ev": 2.819, "hole_barrier_ev": 3.008, "percent_with_a_gap": 100.0}, "partly_crystallised": false, "strongest_bragg_peak_of_the_cations": 0.191, "mean_atom_of_the_channel_faces": {"bonds_to_insulator_anions": 2.25, "bonds_to_insulator_cations": 0.375, "bonds_along_the_face": 0.0, "share_with_under_four_bonds": 0.0}, "largest_force_left_ev_angstrom": 0.096, "quench_ps": 13.8, "structure_from_learned_potential": {"lattice_angstrom": [[11.81, 0.0, 0.0], [0.0, 11.81, 0.0], [0.0, 0.0, 31.958]], "sites_fractional": [["In", 0.0426, 0.0127, 0.4498], ["In", 0.2675, 0.2595, 0.4502], ["In", 0.0239, 0.5245, 0.4538], ["In", 0.2769, 0.7478, 0.4766], ["In", 0.5242, 0.003, 0.4588], ["In", 0.7491, 0.2395, 0.4554], ["In", 0.5197, 0.4941, 0.4677], ["In", 0.7318, 0.7214, 0.4622], ["P", 0.1331, 0.3838, 0.4115], ["P", 0.3961, 0.1255, 0.4127], ["P", 0.1467, 0.8565, 0.4159], ["P", 0.3852, 0.6187, 0.423], ["P", 0.6249, 0.3728, 0.4142], ["P", 0.8853, 0.1186, 0.4138], ["P", 0.6374, 0.8666, 0.4153], ["P", 0.8762, 0.6282, 0.4139], ["In", 0.0026, 0.2526, 0.3688], ["In", 0.2556, 0.9998, 0.3708], ["In", 0.0043, 0.7557, 0.3694], ["In", 0.2618, 0.5114, 0.3695], ["In", 0.5052, 0.2555, 0.3667], ["In", 0.7544, 0.9984, 0.3691], ["In", 0.4988, 0.7477, 0.3718], ["In", 0.7507, 0.4992, 0.3694], ["P", 0.125, 0.125, 0.3233], ["P", 0.375, 0.375, 0.3233], ["P", 0.125, 0.625, 0.3233], ["P", 0.375, 0.875, 0.3233], ["P", 0.625, 0.125, 0.3233], ["P", 0.875, 0.375, 0.3233], ["P", 0.625, 0.625, 0.3233], ["P", 0.875, 0.875, 0.3233], ["In", 0.0, 0.0, 0.2772], ["In", 0.25, 0.25, 0.2772], ["In", 0.0, 0.5, 0.2772], ["In", 0.25, 0.75, 0.2772], ["In", 0.5, 0.0, 0.2772], ["In", 0.75, 0.25, 0.2772], ["In", 0.5, 0.5, 0.2772], ["In", 0.75, 0.75, 0.2772], ["P", 0.125, 0.375, 0.231], ["P", 0.375, 0.125, 0.231], ["P", 0.125, 0.875, 0.231], ["P", 0.375, 0.625, 0.231], ["P", 0.625, 0.375, 0.231], ["P", 0.875, 0.125, 0.231], ["P", 0.625, 0.875, 0.231], ["P", 0.875, 0.625, 0.231], ["In", 0.0, 0.25, 0.1848], ["In", 0.25, 0.0, 0.1848], ["In", 0.0, 0.75, 0.1848], ["In", 0.25, 0.5, 0.1848], ["In", 0.5, 0.25, 0.1848], ["In", 0.75, 0.0, 0.1848], ["In", 0.5, 0.75, 0.1848], ["In", 0.75, 0.5, 0.1848], ["P", 0.125, 0.125, 0.1386], ["P", 0.375, 0.375, 0.1386], ["P", 0.125, 0.625, 0.1386], ["P", 0.375, 0.875, 0.1386], ["P", 0.625, 0.125, 0.1386], ["P", 0.875, 0.375, 0.1386], ["P", 0.625, 0.625, 0.1386], ["P", 0.875, 0.875, 0.1386], ["In", 0.0058, 0.0013, 0.0928], ["In", 0.2543, 0.2489, 0.0916], ["In", 0.0019, 0.4953, 0.0938], ["In", 0.2537, 0.7509, 0.0931], ["In", 0.4956, 0.004, 0.0915], ["In", 0.7468, 0.2592, 0.0923], ["In", 0.5018, 0.5026, 0.0887], ["In", 0.742, 0.7534, 0.0936], ["P", 0.1341, 0.3817, 0.047], ["P", 0.3757, 0.1307, 0.0406], ["P", 0.1451, 0.89, 0.0472], ["P", 0.3775, 0.6424, 0.041], ["P", 0.6333, 0.3835, 0.0406], ["P", 0.8922, 0.1468, 0.0509], ["P", 0.6218, 0.8789, 0.0462], ["P", 0.8689, 0.6213, 0.0537], ["In", 0.0116, 0.2639, 0.9984], ["In", 0.2356, 0.0241, 0.99], ["In", 0.0052, 0.7502, 0.0198], ["In", 0.2335, 0.5275, 0.0007], ["In", 0.5407, 0.2213, 0.9991], ["In", 0.7805, 0.0001, 0.0147], ["In", 0.4611, 0.8078, 0.9966], ["In", 0.7651, 0.5181, 0.9955], ["O", 0.0788, 0.762, 0.8405], ["Al", 0.4695, 0.9273, 0.915], ["Al", 0.5776, 0.4929, 0.8328], ["O", 0.4827, 0.3993, 0.5215], ["Al", 0.6955, 0.5539, 0.7548], ["O", 0.7804, 0.7665, 0.6859], ["O", 0.4353, 0.8004, 0.755], ["O", 0.1393, 0.7121, 0.5658], ["O", 0.0687, 0.002, 0.5154], ["Ta", 0.4349, 0.5854, 0.6829], ["Al", 0.1139, 0.8606, 0.8824], ["O", 0.1254, 0.3661, 0.8472], ["O", 0.8647, 0.4753, 0.6453], ["Al", 0.2355, 0.9158, 0.6668], ["O", 0.8597, 0.0515, 0.9474], ["Al", 0.8804, 0.4083, 0.5285], ["Al", 0.7133, 0.2, 0.7895], ["O", 0.0436, 0.5195, 0.6886], ["Al", 0.6835, 0.7105, 0.8255], ["O", 0.1927, 0.7666, 0.7638], ["Al", 0.656, 0.9442, 0.7827], ["O", 0.0974, 0.6317, 0.9841], ["Al", 0.2681, 0.2831, 0.7555], ["Al", 0.3651, 0.3492, 0.6459], ["O", 0.4878, 0.3994, 0.8056], ["Al", 0.0847, 0.0769, 0.6149], ["Al", 0.3025, 0.9376, 0.8326], ["Al", 0.9661, 0.2327, 0.7638], ["O", 0.3457, 0.2025, 0.6433], ["Ta", 0.1266, 0.5678, 0.546], ["Al", 0.6574, 0.0308, 0.6861], ["Al", 0.907, 0.4493, 0.6997], ["O", 0.3277, 0.035, 0.535], ["O", 0.7938, 0.9102, 0.7673], ["O", 0.8899, 0.4115, 0.9721], ["Al", 0.9621, 0.4285, 0.9245], ["O", 0.805, 0.9504, 0.5326], ["O", 0.2195, 0.0488, 0.6446], ["Al", 0.2117, 0.1991, 0.6709], ["Al", 0.3595, 0.7759, 0.6015], ["Al", 0.8512, 0.4309, 0.8245], ["O", 0.2177, 0.1662, 0.7249], ["Al", 0.901, 0.0082, 0.7482], ["O", 0.9393, 0.3117, 0.7145], ["O", 0.6111, 0.1484, 0.6616], ["Al", 0.9537, 0.6913, 0.8218], ["Al", 0.0761, 0.798, 0.6045], ["Al", 0.8268, 0.7736, 0.7419], ["Ta", 0.6416, 0.773, 0.6358], ["O", 0.2158, 0.8145, 0.6276], ["O", 0.7172, 0.6401, 0.9522], ["O", 0.2764, 0.2577, 0.5162], ["O", 0.3632, 0.8905, 0.6936], ["O", 0.9636, 0.1714, 0.8827], ["O", 0.5624, 0.5112, 0.7344], ["O", 0.5921, 0.9118, 0.6623], ["Ta", 0.1927, 0.3712, 0.9029], ["Al", 0.9982, 0.0826, 0.9238], ["O", 0.5492, 0.7135, 0.6859], ["Al", 0.4112, 0.9083, 0.5288], ["O", 0.0122, 0.9378, 0.9113], ["Al", 0.4061, 0.3117, 0.8373], ["Al", 0.6785, 0.0358, 0.5326], ["O", 0.2956, 0.245, 0.8099], ["Al", 0.6945, 0.6095, 0.5491], ["O", 0.0285, 0.9382, 0.6353], ["O", 0.6417, 0.0719, 0.8129], ["Al", 0.8132, 0.8122, 0.5645], ["O", 0.353, 0.3962, 0.879], ["Al", 0.2033, 0.7034, 0.8139], ["Al", 0.5423, 0.0689, 0.8543], ["O", 0.2139, 0.2181, 0.8903], ["O", 0.9575, 0.083, 0.5822], ["O", 0.0295, 0.9629, 0.7775], ["O", 0.7862, 0.721, 0.5225], ["O", 0.9553, 0.731, 0.7688], ["O", 0.8976, 0.8729, 0.9955], ["O", 0.0749, 0.5206, 0.9099], ["Al", 0.1602, 0.2175, 0.8372], ["Al", 0.0614, 0.8347, 0.7509], ["Al", 0.1977, 0.108, 0.5206], ["O", 0.0591, 0.5204, 0.5968], ["Al", 0.521, 0.3694, 0.7504], ["O", 0.8101, 0.0071, 0.6874], ["Al", 0.5964, 0.2859, 0.8968], ["O", 0.7409, 0.6999, 0.5949], ["Al", 0.296, 0.8684, 0.7448], ["Al", 0.7868, 0.7275, 0.9039], ["O", 0.3319, 0.7832, 0.8293], ["Al", 0.1372, 0.0567, 0.7541], ["Al", 0.0731, 0.6615, 0.9299], ["O", 0.8468, 0.3607, 0.4801], ["O", 0.3731, 0.6526, 0.6364], ["O", 0.4824, 0.5632, 0.9436], ["O", 0.1871, 0.5626, 0.8125], ["O", 0.5773, 0.4285, 0.8827], ["O", 0.1643, 0.9257, 0.7162], ["O", 0.8733, 0.397, 0.8823], ["Al", 0.9451, 0.1991, 0.679], ["O", 0.5206, 0.7758, 0.6022], ["O", 0.3791, 0.9463, 0.9603], ["Al", 0.1805, 0.468, 0.706], ["O", 0.7202, 0.2017, 0.905], ["O", 0.2978, 0.5633, 0.7102], ["Al", 0.5357, 0.4242, 0.5764], ["O", 0.9582, 0.5437, 0.823], ["O", 0.7918, 0.4959, 0.5591], ["O", 0.763, 0.8735, 0.919], ["O", 0.2287, 0.3607, 0.6705], ["O", 0.9318, 0.7253, 0.9267], ["O", 0.3855, 0.9372, 0.6054], ["O", 0.8386, 0.2233, 0.6427], ["O", 0.5167, 0.7937, 0.9342], ["Al", 0.4682, 0.7571, 0.8056], ["O", 0.7718, 0.8881, 0.6155], ["O", 0.5902, 0.9696, 0.7341], ["O", 0.8418, 0.1398, 0.7716], ["O", 0.7142, 0.1243, 0.5761], ["O", 0.8752, 0.3099, 0.5699], ["O", 0.8275, 0.7318, 0.8471], ["O", 0.0908, 0.1723, 0.7918], ["Al", 0.8417, 0.2493, 0.8755], ["O", 0.9567, 0.3575, 0.7945], ["O", 0.3889, 0.8864, 0.4743], ["O", 0.58, 0.5589, 0.5786], ["O", 0.4269, 0.973, 0.8616], ["O", 0.996, 0.1096, 0.7217], ["O", 0.7659, 0.2865, 0.8301], ["O", 0.1384, 0.635, 0.4869], ["O", 0.9616, 0.8398, 0.5682], ["Ta", 0.8861, 0.8771, 0.6592], ["O", 0.6575, 0.115, 0.4863], ["O", 0.7163, 0.6985, 0.7691], ["O", 0.6537, 0.0927, 0.9802], ["O", 0.0064, 0.481, 0.517], ["Al", 0.715, 0.059, 0.9301], ["O", 0.1612, 0.3959, 0.7551], ["O", 0.5868, 0.0211, 0.9044], ["O", 0.8184, 0.5211, 0.7308], ["O", 0.5103, 0.3048, 0.9424], ["O", 0.6303, 0.2731, 0.7558], ["O", 0.0698, 0.1938, 0.6492], ["O", 0.3479, 0.7807, 0.545], ["O", 0.6347, 0.6, 0.4944], ["O", 0.5556, 0.9523, 0.5264], ["Ta", 0.3463, 0.0846, 0.596], ["Al", 0.951, 0.9737, 0.5451], ["O", 0.1929, 0.9719, 0.864], ["O", 0.2623, 0.4926, 0.541], ["O", 0.0914, 0.1106, 0.9676], ["O", 0.3977, 0.3721, 0.5922], ["O", 0.5373, 0.6315, 0.818], ["Al", 0.6114, 0.1901, 0.6107], ["O", 0.9782, 0.7238, 0.6394], ["O", 0.949, 0.8673, 0.7145], ["Al", 0.9862, 0.572, 0.6393], ["O", 0.2789, 0.9846, 0.781], ["Al", 0.5822, 0.6573, 0.9269], ["O", 0.5053, 0.2128, 0.8602], ["Al", 0.3435, 0.3703, 0.5407], ["Al", 0.0835, 0.458, 0.8039], ["Al", 0.8487, 0.1776, 0.5916], ["O", 0.1626, 0.1304, 0.467], ["Al", 0.7896, 0.4013, 0.6044], ["O", 0.3916, 0.3252, 0.7319], ["Al", 0.5058, 0.8584, 0.7071], ["O", 0.4862, 0.1509, 0.584], ["O", 0.6553, 0.6767, 0.88], ["Al", 0.8983, 0.8826, 0.9407], ["O", 0.1708, 0.7623, 0.9167], ["O", 0.4693, 0.4449, 0.6617], ["Al", 0.4384, 0.4351, 0.9246], ["O", 0.5954, 0.8407, 0.8165], ["O", 0.0684, 0.3259, 0.9393], ["O", 0.646, 0.3391, 0.6012], ["O", 0.1826, 0.1277, 0.5761], ["O", 0.7165, 0.5031, 0.8102], ["O", 0.2904, 0.4302, 0.9498]]}, "structure_after_r2scan": {"lattice_angstrom": [[11.81, 0.0, 0.0], [0.0, 11.81, 0.0], [0.0, 0.0, 31.958]], "sites_fractional": [["In", 0.0326, 0.0058, 0.4502], ["In", 0.2572, 0.2523, 0.4505], ["In", 0.0163, 0.5215, 0.4545], ["In", 0.2686, 0.7437, 0.4793], ["In", 0.5121, 0.9966, 0.4614], ["In", 0.7398, 0.2326, 0.4557], ["In", 0.5103, 0.4882, 0.4676], ["In", 0.7235, 0.7185, 0.4621], ["P", 0.1265, 0.3814, 0.4121], ["P", 0.3916, 0.1235, 0.4135], ["P", 0.1433, 0.8531, 0.4168], ["P", 0.3777, 0.6166, 0.4239], ["P", 0.6213, 0.3706, 0.4145], ["P", 0.8785, 0.115, 0.4136], ["P", 0.6297, 0.8661, 0.416], ["P", 0.8712, 0.6283, 0.4143], ["In", 0.9982, 0.2487, 0.3691], ["In", 0.2518, 0.9972, 0.3716], ["In", 0.0023, 0.7537, 0.3697], ["In", 0.2577, 0.5078, 0.37], ["In", 0.5021, 0.2522, 0.367], ["In", 0.749, 0.9944, 0.369], ["In", 0.4946, 0.7439, 0.3724], ["In", 0.7484, 0.497, 0.3698], ["P", 0.125, 0.125, 0.3233], ["P", 0.375, 0.375, 0.3233], ["P", 0.125, 0.625, 0.3233], ["P", 0.375, 0.875, 0.3233], ["P", 0.625, 0.125, 0.3233], ["P", 0.875, 0.375, 0.3233], ["P", 0.625, 0.625, 0.3233], ["P", 0.875, 0.875, 0.3233], ["In", 0.0, 0.0, 0.2772], ["In", 0.25, 0.25, 0.2772], ["In", 0.0, 0.5, 0.2772], ["In", 0.25, 0.75, 0.2772], ["In", 0.5, 0.0, 0.2772], ["In", 0.75, 0.25, 0.2772], ["In", 0.5, 0.5, 0.2772], ["In", 0.75, 0.75, 0.2772], ["P", 0.125, 0.375, 0.231], ["P", 0.375, 0.125, 0.231], ["P", 0.125, 0.875, 0.231], ["P", 0.375, 0.625, 0.231], ["P", 0.625, 0.375, 0.231], ["P", 0.875, 0.125, 0.231], ["P", 0.625, 0.875, 0.231], ["P", 0.875, 0.625, 0.231], ["In", 0.0, 0.25, 0.1848], ["In", 0.25, 0.0, 0.1848], ["In", 0.0, 0.75, 0.1848], ["In", 0.25, 0.5, 0.1848], ["In", 0.5, 0.25, 0.1848], ["In", 0.75, 0.0, 0.1848], ["In", 0.5, 0.75, 0.1848], ["In", 0.75, 0.5, 0.1848], ["P", 0.125, 0.125, 0.1386], ["P", 0.375, 0.375, 0.1386], ["P", 0.125, 0.625, 0.1386], ["P", 0.375, 0.875, 0.1386], ["P", 0.625, 0.125, 0.1386], ["P", 0.875, 0.375, 0.1386], ["P", 0.625, 0.625, 0.1386], ["P", 0.875, 0.875, 0.1386], ["In", 0.0023, 0.003, 0.0931], ["In", 0.25, 0.2506, 0.0921], ["In", 0.999, 0.4969, 0.0939], ["In", 0.2511, 0.7521, 0.0934], ["In", 0.4927, 0.0045, 0.0909], ["In", 0.7438, 0.2594, 0.0927], ["In", 0.4974, 0.505, 0.0901], ["In", 0.7394, 0.7548, 0.0935], ["P", 0.1239, 0.3759, 0.047], ["P", 0.3597, 0.1246, 0.041], ["P", 0.1362, 0.8861, 0.0473], ["P", 0.3698, 0.6383, 0.0415], ["P", 0.6231, 0.3821, 0.0426], ["P", 0.8814, 0.1401, 0.0504], ["P", 0.6131, 0.8738, 0.0449], ["P", 0.861, 0.6179, 0.0534], ["In", 0.9981, 0.2572, 0.9988], ["In", 0.2181, 0.0167, 0.989], ["In", 0.9974, 0.7468, 0.0195], ["In", 0.2228, 0.5233, 0.0022], ["In", 0.5169, 0.2277, 0.0029], ["In", 0.7698, 0.9936, 0.0131], ["In", 0.4495, 0.8014, 0.9966], ["In", 0.7528, 0.511, 0.9972], ["O", 0.0571, 0.7562, 0.8405], ["Al", 0.456, 0.9213, 0.9163], ["Al", 0.5575, 0.4918, 0.835], ["O", 0.4628, 0.3937, 0.5207], ["Al", 0.6736, 0.5472, 0.7557], ["O", 0.7613, 0.7612, 0.6866], ["O", 0.413, 0.7957, 0.7559], ["O", 0.1179, 0.7146, 0.5654], ["O", 0.0493, 0.0036, 0.516], ["Ta", 0.4128, 0.5816, 0.6864], ["Al", 0.0898, 0.8538, 0.883], ["O", 0.1064, 0.3575, 0.8479], ["O", 0.8446, 0.4738, 0.6458], ["Al", 0.2133, 0.9124, 0.6684], ["O", 0.8254, 0.0403, 0.948], ["Al", 0.8652, 0.4057, 0.5304], ["Al", 0.6928, 0.1949, 0.7911], ["O", 0.0225, 0.5144, 0.6901], ["Al", 0.6617, 0.7034, 0.8258], ["O", 0.1714, 0.7611, 0.7645], ["Al", 0.6349, 0.9392, 0.7843], ["O", 0.0861, 0.624, 0.9843], ["Al", 0.2495, 0.2775, 0.7569], ["Al", 0.3415, 0.3505, 0.6451], ["O", 0.471, 0.3941, 0.8074], ["Al", 0.0673, 0.0752, 0.6162], ["Al", 0.283, 0.9325, 0.8351], ["Al", 0.9462, 0.2266, 0.7657], ["O", 0.3252, 0.2033, 0.6432], ["Ta", 0.109, 0.5684, 0.5471], ["Al", 0.6364, 0.0274, 0.6879], ["Al", 0.8861, 0.443, 0.7004], ["O", 0.3111, 0.0353, 0.5353], ["O", 0.7723, 0.9038, 0.7686], ["O", 0.8757, 0.4038, 0.9735], ["Al", 0.9448, 0.4213, 0.9256], ["O", 0.7874, 0.9519, 0.5346], ["O", 0.2047, 0.045, 0.6452], ["Al", 0.1951, 0.1958, 0.6727], ["Al", 0.3413, 0.7715, 0.6034], ["Al", 0.8303, 0.4251, 0.8254], ["O", 0.199, 0.1604, 0.7265], ["Al", 0.8793, 0.0026, 0.7497], ["O", 0.9229, 0.307, 0.7162], ["O", 0.5895, 0.1431, 0.6621], ["Al", 0.9327, 0.6831, 0.8225], ["Al", 0.0568, 0.796, 0.6058], ["Al", 0.8052, 0.7676, 0.7429], ["Ta", 0.6219, 0.7686, 0.6379], ["O", 0.1975, 0.813, 0.6283], ["O", 0.6967, 0.6169, 0.9504], ["O", 0.2535, 0.2561, 0.5165], ["O", 0.3422, 0.8872, 0.6946], ["O", 0.9316, 0.1623, 0.8863], ["O", 0.5406, 0.505, 0.7349], ["O", 0.5721, 0.9078, 0.6638], ["Ta", 0.1736, 0.3634, 0.9039], ["Al", 0.9671, 0.0679, 0.9255], ["O", 0.5292, 0.7096, 0.6878], ["Al", 0.3958, 0.9073, 0.5332], ["O", 0.9804, 0.9249, 0.9101], ["Al", 0.3868, 0.3075, 0.8385], ["Al", 0.6621, 0.0373, 0.5346], ["O", 0.2781, 0.2389, 0.8108], ["Al", 0.6764, 0.6103, 0.5484], ["O", 0.0112, 0.9366, 0.6372], ["O", 0.6199, 0.0676, 0.8142], ["Al", 0.7929, 0.8135, 0.5664], ["O", 0.3315, 0.3922, 0.8796], ["Al", 0.1825, 0.6975, 0.8147], ["Al", 0.5238, 0.066, 0.8565], ["O", 0.196, 0.2099, 0.8907], ["O", 0.9406, 0.0843, 0.5835], ["O", 0.0077, 0.9564, 0.7789], ["O", 0.7655, 0.7248, 0.5237], ["O", 0.9335, 0.7237, 0.7695], ["O", 0.8871, 0.8639, 0.9937], ["O", 0.0608, 0.5094, 0.9101], ["Al", 0.1445, 0.2109, 0.8379], ["Al", 0.0395, 0.8282, 0.7527], ["Al", 0.1802, 0.1062, 0.5211], ["O", 0.0449, 0.5204, 0.5986], ["Al", 0.5017, 0.3634, 0.7522], ["O", 0.7886, 0.0007, 0.6902], ["Al", 0.5693, 0.2878, 0.8994], ["O", 0.7204, 0.6978, 0.596], ["Al", 0.2743, 0.8644, 0.7463], ["Al", 0.7668, 0.6991, 0.9036], ["O", 0.3104, 0.778, 0.8304], ["Al", 0.1159, 0.0511, 0.7558], ["Al", 0.0579, 0.6499, 0.9303], ["O", 0.8404, 0.3467, 0.4831], ["O", 0.3515, 0.6511, 0.6397], ["O", 0.4533, 0.5629, 0.9449], ["O", 0.1652, 0.5569, 0.8128], ["O", 0.551, 0.4282, 0.8848], ["O", 0.1436, 0.9224, 0.7176], ["O", 0.8538, 0.3942, 0.8835], ["Al", 0.9296, 0.1937, 0.6814], ["O", 0.5007, 0.7687, 0.6045], ["O", 0.3652, 0.9396, 0.9611], ["Al", 0.1589, 0.463, 0.7082], ["O", 0.6957, 0.213, 0.909], ["O", 0.2747, 0.5595, 0.7129], ["Al", 0.5147, 0.4225, 0.5754], ["O", 0.9382, 0.5364, 0.8239], ["O", 0.773, 0.4962, 0.5586], ["O", 0.7399, 0.8374, 0.9199], ["O", 0.2082, 0.3581, 0.672], ["O", 0.9139, 0.7011, 0.9263], ["O", 0.3706, 0.9336, 0.6024], ["O", 0.821, 0.2106, 0.6464], ["O", 0.5018, 0.7865, 0.9337], ["Al", 0.4464, 0.7523, 0.8065], ["O", 0.7512, 0.8863, 0.6173], ["O", 0.5689, 0.9648, 0.7357], ["O", 0.8208, 0.1344, 0.7728], ["O", 0.6964, 0.1277, 0.5775], ["O", 0.856, 0.3121, 0.5737], ["O", 0.805, 0.7182, 0.8471], ["O", 0.0709, 0.1653, 0.7936], ["Al", 0.8178, 0.2482, 0.8777], ["O", 0.9359, 0.3503, 0.7961], ["O", 0.3786, 0.883, 0.4778], ["O", 0.5582, 0.5574, 0.5747], ["O", 0.4101, 0.9676, 0.8634], ["O", 0.9768, 0.1037, 0.7237], ["O", 0.7441, 0.2814, 0.8318], ["O", 0.1258, 0.6344, 0.4874], ["O", 0.942, 0.8411, 0.5703], ["Ta", 0.8667, 0.8747, 0.6608], ["O", 0.6446, 0.1113, 0.4869], ["O", 0.6948, 0.6919, 0.7694], ["O", 0.6318, 0.1024, 0.9855], ["O", 0.9867, 0.4861, 0.5182], ["Al", 0.6857, 0.0805, 0.9354], ["O", 0.141, 0.3882, 0.7565], ["O", 0.5721, 0.0197, 0.9068], ["O", 0.7946, 0.5122, 0.7309], ["O", 0.4847, 0.3045, 0.9448], ["O", 0.6119, 0.2679, 0.7567], ["O", 0.0539, 0.1899, 0.6512], ["O", 0.3313, 0.7758, 0.5466], ["O", 0.627, 0.5949, 0.4926], ["O", 0.5404, 0.9522, 0.5295], ["Ta", 0.3282, 0.0829, 0.5965], ["Al", 0.9327, 0.9747, 0.5465], ["O", 0.1718, 0.9647, 0.866], ["O", 0.2438, 0.492, 0.5404], ["O", 0.0668, 0.0963, 0.9673], ["O", 0.3765, 0.3731, 0.5918], ["O", 0.5139, 0.6257, 0.8163], ["Al", 0.5916, 0.1903, 0.612], ["O", 0.9605, 0.7205, 0.6405], ["O", 0.9289, 0.8618, 0.7157], ["Al", 0.9679, 0.5688, 0.6409], ["O", 0.2575, 0.9786, 0.7833], ["Al", 0.561, 0.6466, 0.9269], ["O", 0.4842, 0.2089, 0.8627], ["Al", 0.3229, 0.3685, 0.5403], ["Al", 0.0627, 0.4508, 0.8055], ["Al", 0.8314, 0.1778, 0.5945], ["O", 0.1549, 0.121, 0.4663], ["Al", 0.7664, 0.4069, 0.6043], ["O", 0.373, 0.3192, 0.7339], ["Al", 0.4847, 0.8537, 0.7087], ["O", 0.4669, 0.1523, 0.5845], ["O", 0.6318, 0.6534, 0.8787], ["Al", 0.8725, 0.8567, 0.9392], ["O", 0.1487, 0.7566, 0.9171], ["O", 0.4452, 0.4447, 0.6622], ["Al", 0.4134, 0.4332, 0.926], ["O", 0.5747, 0.8342, 0.8175], ["O", 0.0491, 0.3159, 0.9397], ["O", 0.6249, 0.3406, 0.6022], ["O", 0.1645, 0.1242, 0.5768], ["O", 0.6955, 0.4965, 0.8108], ["O", 0.2696, 0.4222, 0.9511]]}, "definitions": "The barrier for holes is the channel's valence edge less the insulator's, and that for electrons is the insulator's conduction edge less the channel's. By our own rule, the glass's valence edge passes over one filled level for every 20 anions, which in oxides usually puts it 0.2 to 0.7 eV under the highest, and with nitrogen can put it further. Its conduction edge passes over up to as many empty levels that are spread over fewer than ten atoms.", "run_times": ["r²SCAN and HSE06 on the channel's crystal in our DFT code (8 atoms): 28 s on 16 vCPUs (AMD EPYC).", "melt, quench and vibrations of the glass with PET-MAD, 6 runs (120 atoms): 1,662 to 2,682 s each on 4 vCPUs (AMD EPYC).", "r²SCAN relaxation of the glass in our DFT code, 6 runs (120 atoms): 97 to 299 s each on 16 vCPUs (AMD EPYC, Intel Xeon).", "levels of the glass in our DFT code, once with HSE06 and twice with dielectric-dependent PBE0, 6 runs (120 atoms): 149 to 371 s each on 16 vCPUs (AMD EPYC, Intel Xeon).", "melt and quench of the insulator on the channel with PET-MAD, 10 runs (266 atoms): 840 to 1,699 s each on 16 vCPUs (AMD EPYC, Intel Xeon).", "r²SCAN relaxation of the stack in our DFT code, 10 runs (266 atoms): 179 to 318 s each on 16 vCPUs (AMD EPYC, Intel Xeon)."]}